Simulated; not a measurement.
{"formula": "Mn2PtS6", "space_group": "C2/m", "property": "band gap and magnetic moments under pressure", "method": {"name": "r²SCAN+rVV10, from cells of slightly less and more volume with the shape and atoms relaxed, at 0 K", "program": "dft", "known_error": "In our tests of r²SCAN on nine mostly stiff crystals without moments, the gap's dE/d ln V was on average 1.0 eV from the measured one and its dE/dP 7 meV per GPa, though a soft crystal's error per GPa can be many times that, and those tests say nothing of a magnet's slopes."}, "notes": ["Its molecules, chains or layers are only weakly bound to one another, so the modulus, and any slope per GPa, is rough.", "The slopes leave out spin–orbit coupling, which can change them.", "The remaining notes are on the crystal's structure and ground state.", "Without a U, the gap in r²SCAN+rVV10 of a compound with moments on an open d shell can be several times too narrow.", "r²SCAN+rVV10 can choose the wrong magnetic order, or give one to a crystal that really has none."], "caution": "Some of these results are doubtful; see the notes after them.", "structure": {"cell": {"a": 15.04, "b": 3.42, "c": 6.907, "beta": 104.62}, "sites": [["Mn", "4i", 0.3313, 0, 0.6645], ["Pt", "2a", 0, 0, 0], ["S", "4i", 0.1639, 0, 0.0993], ["S", "4i", 0.1709, 0, 0.5698], ["S", "4i", 0.4925, 0, 0.7578]], "relaxed_in": "r²SCAN+rVV10", "starting_structure": "a calculated one from the Alexandria database"}, "values": {"gap_slope_with_pressure_meV_per_GPa": null, "gap_slope_with_log_volume_eV": null, "least_direct_gap_slope_with_log_volume_eV": null, "log_moment_slope_with_log_volume": 0.28, "hydrostatic_bulk_modulus_GPa": 30.8}, "ground_state": {"method": "r²SCAN+rVV10", "program": "dft", "energy_above_hull_meV_per_atom": 20, "band_gap_eV": 0.79, "band_gap_with_spin_orbit_eV": 0.78, "magnetic_order": "antiferromagnetic"}, "notes_on_the_results": {"notes": ["With 2% less and more volume (steps of 0.02 in ln V), and the shape and atoms relaxed, in the same magnetic order, the pressure changes by +0.69 and −0.54 GPa, which is a bulk modulus of 30.8 GPa. Each 1% of volume changes a by 0.47%, b by 0.11% and c by 0.58%, and the angles too.", "The r²SCAN+rVV10 gap changes by −77 meV when squeezed and by +67 meV when stretched. Those make no single slope. The squeezed side alone gives a dE/d ln V of 3.85 eV and the stretched side 3.33, and neither counts as a result.", "The least direct gap changes by −86 meV when squeezed and by +69 meV when stretched. Those make no single slope. The squeezed side alone gives a dE/d ln V of 4.32 eV and the stretched side 3.43, and neither counts as a result.", "The integral of the spin density's size, which is 0.82 μB per atom, changes by −0.57% when squeezed and by +0.55% when stretched, so d ln m/d ln V is 0.28."]}, "run_times": {"this_property": ["r²SCAN+rVV10 relaxation in a fixed cell, 9 runs (18 atoms, 144 k-points, spin-polarised): from 22 s (1 step) to 54 s (5 steps) on 16 vCPUs (AMD EPYC), summing to 5.1 min.", "r²SCAN+rVV10 single point with band energies, 3 runs (18 atoms, 144 k-points, spin-polarised): from 17 s (bands at 36 k-points) to 19 s (bands at 35 k-points) on 16 vCPUs (AMD EPYC), summing to 54 s.", "Together these used 96 vCPU-minutes."]}}